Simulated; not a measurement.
{"formula": "Rb3K3NiBr8", "space_group": "R-3m", "property": "Bader charges", "method": {"name": "r²SCAN+U+rVV10 (U = 2.4 eV on Ni), with Bader's analysis of the density", "program": "our DFT code", "known_error": "In our tests on over 100 crystals, our DFT code's and VASP's mean charges of an element differed by 0.01 e in the median, and by about 0.3 e at most, in perchlorates, where our DFT code's match a calculation with all the electrons."}, "notes": ["Sites are numbered by element in the order of the structure's list, and are given only where an element's atoms differ by 0.05 e or more.", "A Bader charge is not an oxidation state: in a salt it's usually smaller, and in an alloy it also counts how the atoms share the space.", "Our own script averages the atoms' charges, and gives any maximum of the density on a bond between two like atoms of a non-metal or metalloid to those atoms.", "The remaining notes are on the crystal's structure and ground state.", "In our tests on five chlorides and bromides, the gap in r²SCAN with a U was up to 1.5 eV too narrow.", "r²SCAN+U+rVV10 can choose the wrong magnetic order, or give one to a crystal that really has none."], "caution": "The crystal's structure or ground state is in some doubt; see the notes after the results.", "structure": {"cell": {"a": 9.168, "c": 23.281}, "sites": [["Rb", "9d", 0.5, 0, 0.5], ["K", "9e", 0.5, 0, 0], ["Ni", "3a", 0, 0, 0], ["Br", "6c", 0, 0, 0.2547], ["Br", "18h", 0.136, 0.864, 0.0647]], "relaxed_in": "r²SCAN+U+rVV10 (U = 2.4 eV on Ni)", "starting_structure": "a calculated one from the Alexandria database"}, "values": {"mean_charges_e": {"Rb": 0.84, "K": 0.84, "Ni": 1.07, "Br": -0.76}, "charges_of_unlike_sites_e": {"Br1": -0.83, "Br2": -0.74}, "mean_basin_volumes_Å3": {"Rb": 28.6, "K": 22.0, "Ni": 12.0, "Br": 42.0}}, "ground_state": {"method": "r²SCAN+U+rVV10", "program": "our DFT code", "energy_above_hull_meV_per_atom": 52, "magnetic_order": "ferromagnetic", "kind_of_order_is_decided_in_this_method": false}, "notes_on_the_results": {"notes": ["The basins leave out 12% of the cell, where the density is under 0.001 electrons per bohr³.", "The remaining notes are on the crystal's structure and ground state.", "The magnetic order is undecided, since the lowest states are too close to rank with confidence. The spins lie 9.2 Å or more apart and hardly couple, so they would be paramagnetic at all but the lowest temperatures."]}, "run_times": {"this_property": ["Our DFT code, r²SCAN+U+rVV10 single point with Bader charges (15 atoms, 4×4×4 k-mesh, spin-polarised): 59 s on 16 vCPUs (Intel Xeon)."]}}